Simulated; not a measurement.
{"formula": "Na3Ti2VTe6", "space_group": "C2/m", "property": "orbital make-up of the electronic states", "method": {"name": "r²SCAN+rVV10, with Löwdin's projections of the states", "program": "our DFT code", "known_error": "In our tests on 61 crystals, our DFT code and VASP agreed within 0.05 eV on a centre and 1 point on a share nine times in ten, but another choice of orbitals often changes a share by 10 to 60% of itself, and typically moves a centre by 0.1 eV, or by 0.3 for an early metal's d and 0.7 for a metal's p."}, "notes": ["Our DFT code projects the states on free atoms' orbitals, made orthogonal by Löwdin's method, and our own script averages over energy, so counts and shares are approximate.", "A shell's centre is the mean energy of the middle 80% of its filled states, over all its element's atoms, and its marks are the means around their 10% and 90% points. Its count includes its share of the bonds, so a formally empty shell has one too.", "Energies are from the valence-band top, and states are counted down to −17 eV. A shell may have gaps between its marks, so its centre is a mean and needn't be a level. Weight in a distant band can pull a mark far out, and the centre too.", "The shares of the highest filled and the lowest empty state are means over any states that are degenerate with them. Those within 0.3 eV can differ, since a flatter band nearby can outweigh that state.", "The rest of the states lies in shells that aren't named, such as most elements' outer s, or in no orbital, as between the atoms. Most metals' empty p shells aren't projected on, so their neighbours' counts and shares take in part of that weight.", "These states are calculated without spin–orbit coupling, which would split Te 5p, and could mix or swap the make-up of the band edges.", "The remaining notes are on the crystal's structure and ground state.", "The ground state's two gaps alone don't show whether spin–orbit coupling has inverted the bands.", "r²SCAN+rVV10 can choose the wrong magnetic order, or give one to a crystal that really has none."], "caution": "The crystal's structure or ground state is in some doubt; see the notes after the results.", "values": {"filled_shells": {"Ti 3d": {"electrons_per_atom": 2.7, "centre_eV": -2.17, "lower_mark_eV": -5.2, "upper_mark_eV": -0.4}, "V 3d": {"electrons_per_atom": 3.8, "centre_eV": -1.15, "lower_mark_eV": -3.3, "upper_mark_eV": -0.2}, "Te 5s": {"electrons_per_atom": 1.8, "centre_eV": -11.18, "lower_mark_eV": -11.9, "upper_mark_eV": -9.9}, "Te 5p": {"electrons_per_atom": 4.8, "centre_eV": -2.8, "lower_mark_eV": -4.4, "upper_mark_eV": -1.3}}, "shares_within_0.3_eV_of_the_valence_band_top_percent": {"V 3d": 42, "Ti 3d": 28, "Te 5p": 28, "the rest": 2}, "shares_within_0.3_eV_of_the_conduction_band_bottom_percent": {"Ti 3d": 78, "V 3d": 9, "Te 5p": 8, "the rest": 4}, "shares_of_the_highest_filled_state_percent": {"V 3d": 62, "Te 5p": 34, "Ti 3d": 2, "the rest": 1}, "shares_of_the_lowest_empty_state_percent": {"Ti 3d": 91, "Te 5p": 5, "the rest": 3}, "other_spins_edge_below_the_valence_band_top_eV": 0.06, "other_spins_edge_above_the_conduction_band_bottom_eV": 0.25, "top_and_bottom_have_opposite_spins": false}, "structure": {"cell": {"a": 6.946, "b": 12.202, "c": 7.808, "beta": 107.36}, "sites": [["Na", "2a", 0, 0, 0], ["Na", "4g", 0, 0.3244, 0], ["Ti", "4h", 0, 0.1492, 0.5], ["V", "2d", 0, 0.5, 0.5], ["Te", "4i", 0.2484, 0, 0.7282], ["Te", "8j", 0.2336, 0.3305, 0.7058]], "relaxed_in": "r²SCAN+rVV10", "starting_structure": "a calculated one from the Alexandria database"}, "ground_state": {"method": "r²SCAN+rVV10", "program": "our DFT code", "energy_above_hull_meV_per_atom": 0, "magnetic_order": "ferromagnetic", "kind_of_order_is_decided_in_this_method": false}, "notes_on_the_results": {"notes": ["The remaining notes are on the crystal's structure and ground state.", "The magnetic order is undecided, since the lowest states are too close to rank with confidence.", "Calculated moments can open a gap as narrow as this crystal's in one that is really a metal, as r²SCAN's do in TaSe₂, though a real gap may also be wider."]}, "run_times": {"this_property": ["Our DFT code, r²SCAN+rVV10 single point with density of states (12 atoms, 100 k-points, 800-point k-mesh for the density of states, spin-polarised): 93 s on 16 vCPUs (Intel Xeon)."]}}